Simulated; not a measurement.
{"formula": "HfAs2O7", "space_group": "P2_1/c", "property": "point defect", "of": {"defect": "Mo on As's site", "site": ["As", "4e", 0.2828, 0.6865, 0.5653]}, "method": {"name": "r²SCAN supercell at one k-point, searched from several starting structures in PBEsol, corrected for its size, and set against HSE06's band edges", "program": "VASP 6.6.1, with our DFT code for the band edges and the permittivity, and pydefect 0.10.1 for the correction"}, "notes": ["Each charge's spin was chosen at a k-point that splits degenerate levels, and in PBEsol unless another came close there, so a higher one may be the true one. Only the nearest neighbours are listed, so longer bonds may be left out.", "The remaining notes are on the crystal's structure and ground state.", "The gap in r²SCAN is typically 20 to 30% too narrow, by our tests."], "caution": "Some of these results are doubtful; see the notes after them.", "values": {"stable_charges": null, "transition_levels": null, "formation_energy_with_fermi_level_at_valence_band_top_eV": null, "formation_energy_with_fermi_level_in_mid_gap_eV": null}, "structure": {"cell": {"a": 5.423, "b": 13.27, "c": 10.186, "beta": 121.48}, "sites": [["Hf", "4e", 0.1314, 0.1531, 0.345], ["As", "4e", 0.2828, 0.6865, 0.5653], ["As", "4e", 0.3901, 0.0204, 0.69], ["O", "4e", 0.0191, 0.6768, 0.3828], ["O", "4e", 0.1395, 0.5282, 0.2186], ["O", "4e", 0.1822, 0.7457, 0.1666], ["O", "4e", 0.2676, 0.1197, 0.5729], ["O", "4e", 0.3294, 0.5623, 0.6314], ["O", "4e", 0.4036, 0.2233, 0.9112], ["O", "4e", 0.4621, 0.0665, 0.3649]], "relaxed_in": "r²SCAN", "starting_structure": "a guess, made by putting other elements into another crystal's structure, and relaxing or resizing it with learned potentials"}, "ground_state": {"method": "r²SCAN", "program": "our DFT code", "energy_above_hull_meV_per_atom": 0, "magnetic_order": "none"}, "notes_on_the_results": {"notes": ["Charges from +1 to −3 were calculated, in a supercell of 80 atoms whose images lie 10.2 Å apart. There, at one mean-value k-point, away from Γ, VASP relaxed 22 defect structures with PBEsol, and then, with r²SCAN, the best at each charge that the defect held. A relaxation stops, often at its first step in the second functional, once it is predicted to gain under 4 meV more in the first or 8 meV in the second, and that gain is counted. One that runs out of steps may have up to 50 meV left. The size correction (after Kumagai and Oba) uses a static permittivity of 8.0 to 8.5 by axis. Of two sites it is on the one that is lowest at a charge of +1, by 0.01 eV in PBEsol. Its other charges were started only there, and on another site its levels may differ.", "The band edges are HSE06's, by our DFT code, 6.2 eV apart. Aligned by the mean electrostatic potential, HSE06's valence-band top lies 0.82 eV below r²SCAN's, and its conduction-band bottom 0.47 eV above r²SCAN's, whose gap is 4.95 eV with the supercell's settings. These values leave out spin–orbit coupling, which hardly changes the ground state's gap. Unless it is said below, a deep level stays put while those edges move, so its depth changes by that edge's shift.", "The defect's levels aren't settled, since at a charge of 0 a run didn't finish or didn't settle.", "The study goes on without counting those runs of the defect, so none of the numbers below is settled. As the Fermi level rises through the gap, the defect's charge goes from +1 to −1, then −3. (+1/−1) lies 3.98 eV above the valence-band top and 2.26 eV below the conduction-band bottom. It takes more than one electron at once (negative U), and there the charge 0 lies 0.23 eV higher. (−1/−3) lies 4.66 eV above the valence-band top and 1.58 eV below the conduction-band bottom. It takes more than one electron at once (negative U), and there the charge −2 lies 0.98 eV higher. A missing state could only deepen the donor level.", "At a charge of +1, it has 4 O at 1.73 to 1.86 Å, where As had 4 O at 1.66 to 1.75 Å. At a charge of −1, it has 4 O at 1.70 to 1.83 Å, where As had 4 O at 1.66 to 1.75 Å, and lies 0.3 Å off the site, and 2 O atoms have moved 0.9 to 1.1 Å off their sites. At a charge of −3, it has 4 O at 1.71 to 1.79 Å, where As had 4 O at 1.66 to 1.75 Å, and 2 O atoms have moved 1.4 Å off their sites.", "Formation energy, not settled: 0.39 eV with the Fermi level in mid-gap (−2.73 eV at the valence-band top and −4.18 eV at the conduction-band bottom), under the conditions of growth that favour the defect most, with chemical potentials, counted from the elements at 0 K, of −4.08 eV for Mo and −1.05 eV for As, in equilibrium with solid Hf₂O(AsO₄)₂ (structure by analogy), solid As₂O₃ from the Materials Project and solid Mo₉O₂₆ from the Materials Project. Where the energy is below zero, the defect would form until it had moved the Fermi level.", "At a charge of −1 the defect can capture a hole from the valence-band top, which frees 3.75 eV. Its luminescence isn't settled, since its levels aren't, so these numbers are only for information. The atoms then move, by 11.6 amu^½ Å in mass-weighted distance, and give 1.89 eV to phonons, so the emission peaks at 1.86 eV. Of that relaxation, 0.31 eV is the correction for the cell's size, mostly for the ions' polarisation beyond it. The motion and its forces are only those within the cell. By the forces that set off that motion, the phonons' mean energy is 52 meV, and so the Huang–Rhys factor is 36. That makes the band 0.74 eV wide at half its height in the cold, and 0.84 eV at 300 K. The two states' parabolas cross 0.46 eV up, which is the classical barrier to capture without light. Any error in HSE06's gap passes into these energies. This capture is at the level (0/−1), 3.75 eV above the valence-band top and 2.49 eV below the conduction-band bottom. That isn't among the levels above, since the state at a charge of 0 misses being stable by 0.23 eV where it comes nearest. In that state, with one unpaired electron and 81% of the atoms' spin on one Mo, it has 4 O at 1.79 to 1.92 Å, where As had 4 O at 1.66 to 1.75 Å.", "At a charge of 0 and −3 at least one starting structure didn't settle, or rearranged the whole cell, and is left out. Where Mo has a partly filled d or f shell, its levels are less sure, since r²SCAN misplaces such a shell."], "on_the_method": {"known_error": "Twenty donors' levels were 0.15 eV from measured ones on average, but the seven deeper than 0.1 eV were 0.4 off and the worst 1.4; formation energies were 0.5 eV off for Schottky and Frenkel pairs, nearly all in halides, and a like calculation of neutral oxygen vacancies was 0.8 eV off."}}, "run_times": {"this_property": ["Our DFT code, r²SCAN single point (40 atoms, 24 k-points): 13 s on 16 vCPUs (AMD EPYC).", "Our DFT code, HSE06 single point (40 atoms, 12 k-points): 2.5 min on 32 vCPUs (AMD EPYC).", "Our DFT code, r²SCAN single point with band energies (40 atoms, 40 k-points, bands at 4 k-points): 18 s on 16 vCPUs (AMD EPYC).", "Our DFT code, r²SCAN DFPT Γ-point phonons, permittivity and Born charges with their ground state (40 atoms, 24 k-points, further k-points of its own for the field's response): 3.9 min on 16 vCPUs (AMD EPYC).", "pydefect, finite-size charge corrections, 25 runs: 2 to 5 s each on 4 vCPUs, summing to 69 s.", "Its runs, timed or not, include those on the perfect crystal, and any on an element, but not those behind its hull of competing phases."]}}